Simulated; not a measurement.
{"formula": "MnRuSe2", "space_group": "P-4m2", "property": "lattice thermal conductivity", "of": {"temperature_K": 300}, "method": {"name": "the phonons' Boltzmann equation with three-phonon, four-phonon and isotope scattering but none by electrons or spins, and wave-like tunnelling between branches, on forces from r²SCAN+rVV10", "program": "The DFT code, phono3py 4.13 and FourPhonon 1.3, with our own scripts for the force constants", "known_error": "In our test on six metals, against the lattice's part in published calculations that have the electrons' scattering, three came within 15% and three were about 2 to 4 times too high, and four carbides and nitrides that we checked for their high values were 4 to 9 times too high."}, "notes": ["The crystal is taken as perfectly ordered, and any mixing of its elements on one kind of site, as in a solid solution, would usually lower the conductivity, and greatly if their masses differ widely.", "The conductivity is a mean over directions, for the perfect lattice as it is at 0 K, whether or not that survives to this temperature.", "The force constants were fitted to the forces in 90 randomly displaced supercells, without the long-range forces of Born charges, which need a gap.", "Across weak bonds the value is the least sure: in three layered crystals, other random supercells moved it by 11 to 24%, and the ratio of the best direction to the worst by up to 37%.", "The forces are those of the antiferromagnetic state that was calculated, at 0 K. Heat that the spins carry is left out, and so is their scattering of phonons. That scattering would lower the lattice's part, above all where the spins are disordered.", "The strongest bonds set the cubic forces' share, which says little of a loosely held atom.", "The carriers' medians are weighted by the heat that each mode carries, and that of the free path needn't be the product of the other two. These medians follow whichever modes still carry the heat, so more scattering can raise them.", "The carriers' speed along a direction is only its part that way, and the figures that name no direction are of the mean.", "Branches are counted from the lowest at each wavevector.", "The phonons' mesh has 3,757 wavevectors, and a listed mode's share of the heat is that of all its equivalent wavevectors together. The modes nearest Γ also stand for the longer waves that the mesh misses, so their shares, and those of the lowest frequencies, depend on the mesh.", "Tunnelling between branches is in the conductivity, and is left out of the shares of the heat and of the medians.", "The grains' walls are taken to scatter every phonon. The values by axis within one grain include tunnelling.", "The heat capacity and the diffusivity too are the vibrations' alone.", "The supercells' electrons are smeared by 0.2 eV, which weakens any anomaly that comes from the Fermi surface.", "Wavevectors q are in the reciprocal axes of the conventional cell.", "The remaining notes are on the crystal's structure and ground state.", "Without a U, r²SCAN+rVV10 can turn an insulating sulfide or selenide with moments into a metal, as r²SCAN did GaV₄S₈ in our tests, though most such metals had no gap in HSE06 either.", "r²SCAN+rVV10 can give a metal moments that are too large, or that the real one lacks, and can choose the wrong order."], "caution": "Some of these results are doubtful; see the notes after them.", "values": {"conductivity_W_per_m_K": 9.4, "conductivity_by_axis_W_per_m_K": {"a": 13, "b": 13, "c": 2.1}, "isotopically_pure_conductivity_W_per_m_K": 9.6, "conductivity_in_100_nm_grains_W_per_m_K": 5.5, "conductivity_by_axis_within_one_100_nm_grain_W_per_m_K": {"a": 7.7, "b": 7.7, "c": 0.96}, "frequency_below_which_heat_is_carried_in_100_nm_grains_cm-1": {"50%": 55, "90%": 118}, "percent_of_heat_by_the_lowest_three_branches_in_100_nm_grains": 88, "lattice_thermal_diffusivity_mm2_per_s": 5.0, "isochoric_heat_capacity_MJ_per_m3_K": 1.9, "heat_carriers": {"median_free_path_nm": 59, "median_speed_km_per_s": 2.1, "median_lifetime_ps": 24, "percent_of_heat_capacity_that_carries_half_the_heat": 2.4}, "heat_carriers_along_the_best_direction": {"median_speed_km_per_s": 1.8, "median_lifetime_ps": 21, "percent_of_heat_capacity_that_carries_half_the_heat": 1.5}, "heat_carriers_along_the_worst_direction": {"median_speed_km_per_s": 1.1, "median_lifetime_ps": 68, "percent_of_heat_capacity_that_carries_half_the_heat": 0.25}, "frequency_below_which_heat_is_carried_cm-1": {"50%": 44, "90%": 92}, "percent_of_heat_by_frequency_cm-1": {"0 to 20": 14, "20 to 40": 32, "40 to 60": 24, "60 to 80": 15, "80 to 100": 6, "100 to 120": 3, "120 to 140": 1, "140 to 160": 0, "160 to 180": 1, "over 180": 5}, "percent_of_heat_by_branch": {"1": 24, "2": 31, "3": 37, "4": 1, "5": 1, "6": 1, "7 to 12": 4}, "modes_that_carry_the_most_heat": [{"branch": 3, "at": "q = (1/17, 0, 0)", "equivalent_wavevectors": 4, "frequency_cm-1": 19, "speed_km_per_s": 3.6, "lifetime_ps": 340, "percent_of_heat": 5.2}, {"branch": 3, "at": "q = (1/17, 0, 1/13)", "equivalent_wavevectors": 8, "frequency_cm-1": 21, "speed_km_per_s": 3.2, "lifetime_ps": 150, "percent_of_heat": 3.2}, {"branch": 3, "at": "q = (1/17, 1/17, 1/13)", "equivalent_wavevectors": 8, "frequency_cm-1": 33, "speed_km_per_s": 4.0, "lifetime_ps": 58, "percent_of_heat": 1.7}, {"branch": 2, "at": "q = (2/17, 1/17, 1/13)", "equivalent_wavevectors": 16, "frequency_cm-1": 26, "speed_km_per_s": 2.7, "lifetime_ps": 72, "percent_of_heat": 1.6}, {"branch": 2, "at": "q = (1/17, 0, 1/13)", "equivalent_wavevectors": 8, "frequency_cm-1": 17, "speed_km_per_s": 2.8, "lifetime_ps": 100, "percent_of_heat": 1.6}, {"branch": 2, "at": "q = (1/17, 0, 0)", "equivalent_wavevectors": 4, "frequency_cm-1": 16, "speed_km_per_s": 3.0, "lifetime_ps": 130, "percent_of_heat": 1.4}, {"branch": 3, "at": "q = (1/17, 1/17, 0)", "equivalent_wavevectors": 4, "frequency_cm-1": 32, "speed_km_per_s": 4.2, "lifetime_ps": 65, "percent_of_heat": 1.1}, {"branch": 2, "at": "q = (2/17, 1/17, 2/13)", "equivalent_wavevectors": 16, "frequency_cm-1": 29, "speed_km_per_s": 2.5, "lifetime_ps": 62, "percent_of_heat": 1.1}], "heat_capacity_weighted_anharmonic_linewidth_percent_of_frequency": 1.1, "cubic_forces_at_classical_thermal_displacements_percent_of_harmonic": 20, "four_phonon_percent_of_heat_carrying_phonons_scattering": 7, "tunnelling_percent_of_conductivity": 1}, "structure": {"cell": {"a": 3.812, "c": 5.62}, "sites": [["Mn", "1a", 0, 0, 0], ["Ru", "1b", 0.5, 0.5, 0], ["Se", "2g", 0, 0.5, 0.2738]], "relaxed_in": "r²SCAN+rVV10", "starting_structure": "a calculated one from the Alexandria database"}, "ground_state": {"method": "r²SCAN+rVV10", "program": "dft", "energy_above_hull_meV_per_atom": 312, "magnetic_order": "antiferromagnetic"}, "notes_on_the_results": {"notes": ["Its phonons live so long that scattering by electrons, which is left out, may well dominate. So the conductivity may be several times too high, and fall too fast with temperature.", "In r²SCAN+rVV10 the crystal has no gap, or one of under 0.1 eV. Heat that electrons carry, which is most of a good metal's, is left out, and so is their scattering of phonons. In our test, InAs, InSb and black phosphorus, whose calculated gaps are under 0.1 eV, came within 13% of their measured conductivities. Cu, TiC and θ-TaN came within 15% of the lattice's part in published calculations that have that scattering, but W was 4 times as high. Al was about 2 to 3.5 times as high as published even without it. TiN, HfN, TaC and NbC, which were checked for their high values, were 4 to 9 times as high as published lattice parts.", "The conductivity would be 8% higher without four-phonon scattering, and 7% lower in the relaxation-time approximation.", "Our own correction for the longest sound waves, which phono3py's mesh samples poorly, gives 7% of the conductivity.", "By the fitted force constants, the lowest optical mode at Γ is 107 cm⁻¹, moving the atoms mostly perpendicular to c, with 82% of its kinetic energy on Se and 12% on Ru; and the lowest mode of the waves that double the cell, at Z, is 30 cm⁻¹, moving the atoms mostly perpendicular to c, with 49% of its kinetic energy on Se, 33% on Ru and 18% on Mn. Under 40 cm⁻¹ the fit can be off by tens of cm⁻¹, and can hide a weak instability. A mode can be low because its atoms are heavy, so these shares needn't show which atom is held most loosely.", "A separate calculation of its harmonic spectrum, by frozen waves, found no imaginary mode at its own wavevectors.", "The remaining notes are on the crystal's structure and ground state.", "The ground state leaves out spin–orbit coupling, which is strong on Ru, and can change or remove the moments, and with them the order and any gap."]}, "run_times": {"this_property": ["Drawing of randomly displaced supercells: 1 s on 4 vCPUs (AMD EPYC).", "r²SCAN+rVV10 single point, 94 runs (spin-polarised): from 21 s (24 atoms, 30 k-points) to 3.2 min (40 atoms, 28 k-points) on 16 vCPUs, summing to 2.1 h.", "phono3py and FourPhonon, phonon Boltzmann transport with three-phonon scattering and randomly sampled four-phonon processes, after a fit of force constants to given forces (4 atoms, 3,757 three-phonon q-points): 2.1 min on 16 vCPUs (Intel Xeon).", "Together these used 33 vCPU-hours."]}}